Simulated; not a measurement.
{"formula": "Mg6IrAg2", "space_group": "P-3m1", "property": "orbital make-up of the electronic states", "method": {"name": "r²SCAN, with Löwdin's projections of the states", "program": "our DFT code", "known_error": "In our tests on 61 crystals, our DFT code and VASP agreed within 0.05 eV on a centre and 1 point on a share nine times in ten, but another choice of orbitals often changes a share by 10 to 60% of itself, and typically moves a centre by 0.1 eV, or by 0.3 for an early metal's d and 0.7 for a metal's p."}, "notes": ["Our DFT code projects the states on free atoms' orbitals, made orthogonal by Löwdin's method, and our own script averages over energy, so counts and shares are approximate.", "A shell's centre is the mean energy of the middle 80% of its filled states, over all its element's atoms, and its marks are the means around their 10% and 90% points. Its count includes its share of the bonds, so a formally empty shell has one too.", "Energies are from the Fermi level, and states are counted down to −12 eV. A shell may have gaps between its marks, so its centre is a mean and needn't be a level. Weight in a distant band can pull a mark far out, and the centre too.", "Densities of states are of both spins, and are converged to about 5%, except beside narrow peaks and in dips. Those at the Fermi level are averaged over about 0.1 eV, so beside a steep edge they take in its tail.", "These states are calculated without spin–orbit coupling, which would split Ir 5d."], "caution": "Some of these results are doubtful; see the notes after them.", "structure": {"cell": {"a": 4.667, "c": 8.725}, "sites": [["Mg", "2c", 0, 0, 0.3005], ["Mg", "2d", "1/3", "2/3", 0.085], ["Mg", "2d", "1/3", "2/3", 0.4431], ["Ir", "1a", 0, 0, 0], ["Ag", "2d", "1/3", "2/3", 0.7674]], "relaxed_in": "r²SCAN", "starting_structure": "a calculated one from the Alexandria database"}, "values": {"filled_shells": {"Ir 5d": {"electrons_per_atom": 8.8, "centre_eV": -2.03, "lower_mark_eV": -3.3, "upper_mark_eV": -1.0}, "Ag 4d": {"electrons_per_atom": 9.9, "centre_eV": -5.45, "lower_mark_eV": -5.8, "upper_mark_eV": -4.8}}, "states_at_the_fermi_level_per_eV_per_atom": 0.36, "mean_states_per_eV_per_atom_in_ranges_from_the_fermi_level": {"−1.5 to 0 eV": 0.37, "−0.3 to 0 eV": 0.35, "0 to 0.3 eV": 0.35, "0 to 1.5 eV": 0.29}, "shares_at_the_fermi_level_percent": {"Ir 5d": 19, "Ag 4d": 3, "the rest": 79}, "states_at_the_fermi_level_per_eV_per_atom_of_its_element": {"Ir 5d": 0.61, "Ag 4d": 0.042}}, "ground_state": {"method": "r²SCAN", "program": "our DFT code", "energy_above_hull_meV_per_atom": 100, "magnetic_order": "none"}, "notes_on_the_results": {"notes": ["Within 1.5 eV of the Fermi level the density of states, per eV and atom and averaged over about 0.1 eV, is highest (0.62) at the lower end of that range. Within 1.5 eV of the Fermi level it is lowest (0.25) at +1.30 eV.", "The rest of the states lies in shells that aren't named, such as most elements' outer s, or in no orbital, as between the atoms. At the Fermi level it is so large that the named shells are a poor description. Most metals' empty p shells aren't projected on, so their neighbours' counts and shares take in part of that weight."]}, "run_times": {"this_property": ["Our DFT code, r²SCAN single point with density of states (9 atoms, 324 k-points, 2,048-point k-mesh for the density of states): 10 s on 16 vCPUs (AMD EPYC)."]}}